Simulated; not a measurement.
{"formula": "BaTiO3", "space_group": "Pm-3m", "property": "the elastic constants, and the bulk, shear and Young's moduli", "method": {"name": "small strains, starting from the crystal as relaxed in rVV10", "program": "VASP 6.6.1", "run_in": "rVV10", "as_run": ["VASP strained the relaxed crystal, in rVV10."], "in_general": "The cell is strained slightly along each independent direction, its atoms are relaxed, and the elastic constants are read from the stresses, in the ground state's own method and magnetic order. The moduli are Hill's means for a dense polycrystal at 0 K. They say how a perfect crystal gives at first, and nothing of when it yields or breaks. Our DFT code, VASP or ABINIT gives the forces and stresses, and our own scripts fit the constants to them. Outside our DFT code they also relax the atoms, and they correct VASP's stress for its cutoff."}, "notes": ["VASP strained the relaxed crystal, in rVV10."], "structure": {"cell": {"a": 4.034}, "sites": [["Ba", "1a", 0, 0, 0], ["Ti", "1b", 0.5, 0.5, 0.5], ["O", "3c", 0, 0.5, 0.5]], "relaxed_in": "rVV10", "starting_structure": "a calculated one from the Materials Project"}, "values": {"bulk_modulus_in_GPa": 166, "shear_modulus_in_GPa": 108, "Young's_modulus_in_GPa": 266}, "notes_on_the_results": {"notes": ["Elastic constants in GPa (atoms relaxed under strains of about 1%): C₁₁ = 288, C₁₂ = 106, C₄₄ = 121.", "A polycrystal, by Hill's mean: bulk modulus 166 GPa, shear modulus 108 GPa, Young's modulus 266 GPa, Poisson's ratio 0.23."]}, "run_times": {"this_calculation": ["The learned potential PET-OMat, finite-difference Hessian to precondition DFT's relaxation, 2 runs (5 atoms): 1 to 2 s each on 4 vCPUs (AMD EPYC).", "VASP, rVV10 relaxation in a fixed cell for the elastic constants, 2 runs (5 atoms, 7×7×7 k-mesh, 1 step): 33 s each on 16 vCPUs (Intel Xeon).", "Together these used 18 vCPU-minutes."]}}